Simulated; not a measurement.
{"formula": "Si64Se", "space_group": "P-43m", "property": "relaxed structure and formation energy", "method": {"name": "r²SCAN", "program": "dft", "known_error": "On alloys and other crystals with few anions or none in our tests, it missed measured formation enthalpies by 0.05 eV per atom and volumes by 1.5% on average. Its competing phases and elements may have used any of our builds. Put on one zero, their energies agreed within 0.13 meV per atom in nine of ten, but about one magnetic run in fifty ended in another state."}, "notes": ["A learned potential took the relaxation's first steps, and DFT finished it. No distortion of lower symmetry was looked for, except any that an order of spins or orbitals brings, so the crystal may be unstable against one.", "The hull is built from a list of measured and predicted phases of these elements, in the same method. Most of those were relaxed by a learned potential and then loosely by DFT, which in a few left the potential's cell as it was.", "A label such as Si1 counts that element's sites, in the structure's order.", "The formation energy is relative to diamond Si and trigonal Se.", "Our list of phases has no other structure of this formula, so none was compared.", "r²SCAN can give a metal moments that are too large, or that the real one lacks, and can choose the wrong order."], "caution": "Some of these results are doubtful; see the notes after them.", "structure": {"cell": {"a": 10.947}, "sites": [["Si", "4e", 0.1309, 0.1309, 0.1309], ["Si", "4e", 0.2555, 0.2555, 0.2555], ["Si", "4e", 0.6251, 0.6251, 0.6251], ["Si", "4e", 0.7501, 0.7501, 0.7501], ["Si", "6f", 0.2572, 0, 0], ["Si", "6g", 0.2502, 0.5, 0.5], ["Si", "12h", 0.2512, 0.5, 0], ["Si", "12i", 0.1261, 0.1261, 0.6224], ["Si", "12i", 0.3763, 0.3763, 0.125], ["Se", "1a", 0, 0, 0]], "relaxed_in": "r²SCAN", "before_relaxation": {"source": "a calculated one from the Open Quantum Materials Database", "space_group": "P-43m", "cell": {"a": 10.989}, "sites": [["Si", "4e", 0.1317, 0.1317, 0.1317], ["Si", "4e", 0.2561, 0.2561, 0.2561], ["Si", "4e", 0.6251, 0.6251, 0.6251], ["Si", "4e", 0.7501, 0.7501, 0.7501], ["Si", "6f", 0.2564, 0, 0], ["Si", "6g", 0.2503, 0.5, 0.5], ["Si", "12h", 0.2511, 0.5, 0], ["Si", "12i", 0.1262, 0.1262, 0.6224], ["Si", "12i", 0.3765, 0.3765, 0.1249], ["Se", "1a", 0, 0, 0]]}}, "values": {"formation_energy_eV_per_atom": 0.084, "energy_above_hull_meV_per_atom": 96, "cohesive_energy_eV_per_atom": 4.55, "band_gap_eV": 0.0, "states_at_fermi_level_per_eV_per_atom": 0.1, "unenhanced_sommerfeld_coefficient_mJ_per_K2_per_mol_of_atoms": 0.25, "density_g_per_cm3": 2.38, "volume_Å3_per_atom": 20.18, "magnetic_order": "antiferromagnetic", "kind_of_order_is_decided_in_this_method": false, "net_moment_μB_per_formula_unit": 0.0, "dimensions_of_bonding": 3, "is_polar": false, "nearest_neighbours_Å": {"Si–Si": 2.35, "Si–Se": 2.48}, "neighbours": {"Si1": "4 Si (1 at 2.36 and 3 at 2.45 Å) and 1 Se at 2.48 Å", "Si2, Si3, Si4, Si6, Si7, Si8 and Si9": "4 Si at 2.35 to 2.37 Å [tetrahedron]", "Si5": "4 Si (2 at 2.36 and 2 at 2.45 Å) and 1 Se at 2.82 Å", "Se": "10 Si (4 at 2.48 and 6 at 2.82 Å)"}, "lowest_mixture_of_other_formulas": [{"formula": "Si", "share_of_atoms": 0.977}, {"formula": "SiSe2", "space_group": "P2_1/c", "share_of_atoms": 0.023, "formation_energy_eV_per_atom": -0.526, "structure_is_by_analogy": true}], "energy_above_that_mixture_meV_per_atom": 96}, "notes_on_the_results": {"notes": ["The states at the Fermi level are averaged over about 0.1 eV. Its bands overlap so little that this average may be what gives it most of them, so they and the Sommerfeld coefficient are only rough.", "The SiSe₂ in the mixture lies 9 meV per atom below a measured form, which is in space group Ibam (COD 2107125).", "The magnetic order is undecided, since the lowest states are too close to rank with confidence.", "Any gap is under 0.05 eV, as the valence and conduction bands touch or nearly do."]}, "run_times": {"relaxation_and_ground_state": ["The learned potential PET-MAD, first guess at the structure, which DFT may not use (65 atoms): 14 s on 4 vCPUs (Intel Xeon).", "r²SCAN single point, 8 runs: from 13 s (65 atoms, 32 k-points, light settings) to 2.7 min (130 atoms, 128 k-points, spin-polarised) on 16 vCPUs, summing to 11 min.", "r²SCAN relaxation (65 atoms, 32 k-points, spin-polarised, 5 steps): 56 s on 16 vCPUs (AMD EPYC).", "r²SCAN single point with band energies, 2 runs (130 atoms, 128 k-points, spin-polarised): 7.7 min (bands at 15 k-points) and 8.1 min (bands at 22 k-points) on 16 vCPUs (AMD EPYC).", "Together these used 7.3 vCPU-hours."]}}